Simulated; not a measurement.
{"formula": "Sr3GeO5", "space_group": "P4/ncc", "property": "point defect", "of": {"defect": "interstitial Sr"}, "method": {"name": "HSE06 supercell at one k-point, with the atoms held where r²SCAN left them after a search in PBEsol, and corrected for its size", "program": "VASP 6.6.1, with our DFT code for the band gap and the permittivities, and pydefect 0.10.1 for the correction"}, "notes": ["Charges from +2 to 0 were calculated, in a supercell of 72 atoms whose images lie 10.0 Å apart. There, at one mean-value k-point, away from Γ, VASP relaxed seven defect structures with PBEsol, and then, with r²SCAN, the best at each charge that the defect held. A relaxation stops, often at its first step in the second functional, once it is predicted to gain under 4 meV more in the first or 8 meV in the second, and that gain is counted. One that runs out of steps may have up to 50 meV left. The size correction (after Kumagai and Oba) uses a static permittivity of 11.0 to 14.0 by axis.", "Only its likeliest places were calculated, so a lower one may have been missed. Only the nearest neighbours are listed, so longer bonds may be left out.", "The remaining notes are on the crystal's structure and ground state.", "The gap in r²SCAN is typically 20 to 30% too narrow, by our tests."], "caution": "Some of these results are doubtful; see the notes after them.", "values": {"host_band_gap_eV": 4.62, "stable_charges": [2, 0], "further_charges_may_be_stable": true, "transition_levels": [{"charges": "+2/0", "above_valence_band_eV": 3.2, "below_conduction_band_eV": 1.42}]}, "structure": {"origin_choice": 2, "cell": {"a": 7.073, "c": 11.117}, "sites": [["Sr", "4c", 0.25, 0.25, -0.0114], ["Sr", "8f", 0.0559, 0.9441, 0.25], ["Ge", "4b", 0.75, 0.25, 0], ["O", "4c", 0.25, 0.25, 0.2079], ["O", "16g", 0.163, 0.5755, 0.4023]], "relaxed_in": "r²SCAN", "starting_structure": "a calculated one from the Materials Project"}, "ground_state": {"method": "r²SCAN", "program": "our DFT code", "energy_above_hull_meV_per_atom": 6, "magnetic_order": "none"}, "notes_on_the_results": {"notes": ["VASP then ran HSE06 on three of the defect's structures and on the perfect cell, with the atoms held. Those are the states that were stable in r²SCAN or might become so, and the hybrid hasn't tested any other charge. The valence-band top is the perfect cell's highest level, moved by r²SCAN's step from its k-point to the true top, and the gap of 4.6 eV is HSE06's by our DFT code.", "As the Fermi level rises through the gap, the defect's charge goes from +2 to 0. (+2/0) lies 3.20 eV above the valence-band top and 1.42 eV below the conduction-band bottom. It takes more than one electron at once (negative U), and there the charge +1 lies 0.28 eV higher. No negative state was found to be stable in the gap.", "Counting from the valence-band top, the study from r²SCAN's energies, in the same gap, has (+2/0) at 3.18 eV.", "At a charge of +2, it has 6 O at 2.28 to 2.63 Å, 1 Ge at 2.73 Å and 1 Sr at 2.78 Å, and 2 Sr atoms have moved 0.7 to 0.9 Å away from it. At a charge of 0, it has 6 O at 2.35 to 2.71 Å, 1 Sr at 2.83 Å and 1 Ge at 2.83 Å, and 2 Sr atoms have moved 0.9 Å away from it.", "At a charge of 0 at least one starting structure didn't settle, or rearranged the whole cell, and is left out. No run was made at a negative charge, since the search stops where PBEsol shows no level of the defect's own for more electrons, so such a state isn't ruled out.", "HSE06 often makes so wide a gap too narrow, by a few tenths of an eV or, in the widest, by over 2 eV, so levels may lie further from one edge or both than is given, and one just inside the true gap may be missed.", "The remaining notes are on the crystal's structure and ground state.", "The crystal's relaxation moved far from the starting structure."], "on_the_method": {"known_error": "This sort of defect wasn't checked systematically, but donors' levels deeper than 0.1 eV were 0.3 eV from measured ones on average, and anion vacancies' 0.5 eV."}}, "run_times": {"this_property": ["Our DFT code, r²SCAN single point (36 atoms, 16 k-points): 11 s on 4 vCPUs (AMD EPYC).", "Our DFT code, HSE06 single point with band energies (36 atoms, 18 k-points, bands at 1 k-point): 2.1 min on 16 vCPUs (AMD EPYC).", "Our DFT code, r²SCAN single point with band energies (36 atoms, 32 k-points, bands at 4 k-points): 17 s on 4 vCPUs (AMD EPYC).", "Our DFT code, r²SCAN DFPT Γ-point phonons, permittivity and Born charges with their ground state (36 atoms, 16 k-points, further k-points of its own for the field's response): 82 s on 16 vCPUs (AMD EPYC).", "pydefect, finite-size charge corrections, 9 runs: 2 s each on 4 vCPUs (Intel Xeon), summing to 18 s.", "Its runs, timed or not, include those on the perfect crystal, and the semilocal search for the defect's structures."]}}